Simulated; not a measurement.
{"formula": "Si", "space_group": "Cmcm", "property": "point defect", "of": {"defect": "Sb on Si's site", "site": ["Si", "8f", 0, 0.2427, 0.0549]}, "method": {"name": "HSE06 supercell at one k-point, with the atoms held where r²SCAN left them after a search in PBEsol, and corrected for its size", "program": "VASP 6.6.1, with our DFT code for the band gap and the permittivities, and pydefect 0.10.1 for the correction", "known_error": "Twenty donors' levels were 0.13 eV from measured ones on average, but the eight deeper than 0.1 eV were 0.3 off and the worst 1.2."}, "notes": ["Only the nearest neighbours are listed, so longer bonds may be left out.", "A shallow level's depth isn't the hybrid's own, since the model takes its mass and permittivity from the study in r²SCAN."], "caution": "Some of these results are doubtful; see the notes after them.", "structure": {"cell": {"a": 3.83, "b": 10.719, "c": 12.685}, "sites": [["Si", "8f", 0, 0.0287, 0.0906], ["Si", "8f", 0, 0.2427, 0.0549], ["Si", "8f", 0, 0.4287, 0.1573]], "relaxed_in": "r²SCAN", "starting_structure": "a calculated one from the Materials Project"}, "values": {"host_band_gap_eV": 1.03, "stable_charges": [1, 0], "transition_levels": [{"charges": "+1/0", "above_valence_band_eV": 1.0, "below_conduction_band_eV": 0.03, "kind": "shallow donor"}]}, "measured": ["Measured on Si (Fd-3m): defect level above the valence band 1.07 eV (for Sb, donor).", "Measured on Si (Fd-3m): defect level below the conduction band 39 meV, or 0.039 eV (for Sb, donor, Si site).", "Measured on Si (Fd-3m): defect level below the conduction band 0.04 eV (for Sb, 298 K, donor).", "Measured on Si (Fd-3m): defect level below the conduction band 0.043 eV (for Sb, donor, shallow)."], "ground_state": {"method": "r²SCAN", "program": "our DFT code", "energy_above_hull_meV_per_atom": 110, "magnetic_order": "none"}, "notes_on_the_results": {"notes": ["Charges from +1 to −1 were calculated, in a supercell of 60 atoms whose images lie 10.7 Å apart. There, at one mean-value k-point, away from Γ, VASP relaxed eleven defect structures with PBEsol, and then, with r²SCAN, the best at each charge that the defect held. A relaxation stops, often at its first step in the second functional, once it is predicted to gain under 4 meV more in the first or 8 meV in the second, and that gain is counted. One that runs out of steps may have up to 50 meV left. The size correction (after Kumagai and Oba) uses a static permittivity of 10.4 to 12.9 by axis. Of three sites it is on the one that is lowest at a charge of +1, by 0.08 and 0.08 eV in PBEsol. Its other charges were started only there, and on another site its levels may differ.", "VASP then ran HSE06 on three of the defect's structures and on the perfect cell, with the atoms held. Those are the states that were stable in r²SCAN or might become so, and the hybrid hasn't tested any other charge. The valence-band top is the perfect cell's highest level, moved by r²SCAN's step from its k-point to the true top, and the gap of 1.0 eV is HSE06's by our DFT code.", "As the Fermi level rises through the gap, the defect's charge goes from +1 to 0. (+1/0) is shallow: no deeper state of its electron was found, and a hydrogen-like model with a calculated band mass of 0.3 free-electron masses binds it by roughly 0.031 eV. No negative state was found to be stable in the gap (though the crossing (+1/−1) lies only 0.20 eV inside the conduction band).", "Counting from the valence-band top, the study from r²SCAN's energies, in the same gap, has (+1/0) shallow, about 0.031 eV from the conduction-band bottom by a hydrogen-like model.", "At a charge of +1, it has 4 Si at 2.54 to 2.59 Å, where Si had 4 Si at 2.34 to 2.38 Å.", "At a charge of −1 the extra electrons spread widely from each of the search's usual starting structures that settled in PBEsol, whose conduction band lies too low. So four distorted starting structures were relaxed again at a k-point where that band lies 0.45 eV higher. The lowest structure that kept those electrons localised wasn't the best at that charge back at the usual k-point. A DX centre isn't ruled out.", "The remaining notes are on the crystal's structure and ground state.", "Another structure of this formula, a measured one (COD 4104917) in space group Fd-3m, lies 110 meV per atom below the crystal.", "At its size, the gap in r²SCAN is typically 20 to 40% too narrow, by our tests, and can be under half the real one."]}, "run_times": {"this_property": ["Our DFT code, r²SCAN single point (12 atoms, 40 k-points): 6 s on 4 vCPUs (AMD EPYC).", "Our DFT code, HSE06 single point with band energies (12 atoms, 96 k-points, bands at 2 k-points): 2.2 min on 16 vCPUs (AMD EPYC).", "Our DFT code, r²SCAN single point with band energies (12 atoms, 96 k-points, bands at 4 k-points): 9 s on 4 vCPUs (AMD EPYC).", "Our DFT code, r²SCAN DFPT Γ-point phonons, permittivity and Born charges with their ground state (12 atoms, 180 k-points, 640-point k-mesh for the density and further k-points of its own for the field's response): 2.1 min on 16 vCPUs (AMD EPYC).", "pydefect, finite-size charge corrections, 14 runs: 2 s each on 4 vCPUs (Intel Xeon), summing to 28 s.", "Its runs, timed or not, include those on the perfect crystal, and the semilocal search for the defect's structures."]}}